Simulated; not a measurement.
{"formula": "CsRuCl6", "space_group": "R-3m", "property": "band gap", "method": {"name": "HSE06, without phonons or spin–orbit coupling", "program": "dft", "known_error": "In our one test on a magnet of a 4d or 5d metal HSE06's gap was about 2 eV wider than the measured one, and in 44 magnetic insulators of 3d metals it missed by 0.7 eV on average."}, "notes": ["Whether the gap is direct is judged in the zone of the magnetic cell, which is twice as large as the crystal's primitive cell and folds its bands.", "The remaining notes are on the crystal's structure and ground state.", "r²SCAN+rVV10 can choose the wrong magnetic order, or give one to a crystal that really has none."], "caution": "The crystal's structure or ground state is in some doubt; see the notes after the results.", "values": {"band_gap_eV": 1.66, "gap_type": "indirect, but nearly direct", "least_direct_gap_eV": 1.68}, "structure": {"cell": {"a": 9.479, "c": 8.641}, "sites": [["Cs", "3a", 0, 0, 0], ["Ru", "3b", 0, 0, 0.5], ["Cl", "18h", 0.1145, 0.8855, 0.6543]], "relaxed_in": "r²SCAN+rVV10", "starting_structure": "a calculated one, made by putting other elements into a structure from the Materials Project or the Crystallography Open Database and relaxing it with the learned potential PET-OMat"}, "ground_state": {"method": "r²SCAN+rVV10", "program": "dft", "energy_above_hull_meV_per_atom": 9, "band_gap_eV": 0.86, "magnetic_order": "antiferromagnetic"}, "notes_on_the_results": {"notes": ["The remaining notes are on the crystal's structure and ground state.", "The ground state leaves out spin–orbit coupling, which is strong on Ru, and can change or remove the moments, and with them the order and any gap."]}, "run_times": {"this_property": ["HSE06 single point with band energies (16 atoms, 3×3×3 k-mesh, bands at 3 k-points, spin-polarised): 96 s on 16 vCPUs (Intel Xeon)."]}}